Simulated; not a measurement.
{"formula": "YVRh2Bi2", "space_group": "Pmn2_1", "property": "effective masses", "method": {"name": "r²SCAN without spin–orbit coupling or phonons, as the bare bands' conductivity masses, averaged over each edge's carriers at 300 K", "program": "The DFT code and BoltzTraP2 26.3.1", "known_error": "We have no test on the edges of a gap that may lie between d levels, whose masses depend strongly on the functional."}, "notes": ["A carrier's mass is the harmonic mean over directions.", "The distance to the next band is the least at one k-point, among the states within 0.1 eV of the edge.", "Spin–orbit coupling on its heavy atoms can change the masses markedly.", "Coordinates of k are in the reciprocal axes of the conventional cell.", "The remaining notes are on the crystal's structure and ground state.", "Without spin–orbit coupling, the gap in r²SCAN of a compound of Pb, Bi or Po can be far wider than the real one, as it is in PbTe and Bi₂Te₃."], "caution": "Some of these results are doubtful; see the notes after them.", "values": {"electron_mass_mₑ": 1.8, "electron_masses_by_direction_mₑ": {"along a": 1.2, "along c": 1.3, "along b": 19}, "electron_density_of_states_mass_mₑ": 3.5, "effective_density_of_conduction_states_at_300_K_per_cm3": 1.7e+20, "conduction_bottom_at": "near k = (0.45, 0, 0)", "distance_to_the_next_conduction_band_eV": 0.0, "hole_mass_mₑ": 1.0, "hole_masses_by_direction_mₑ": {"along a": 0.55, "along c": 0.92, "along b": 15}, "hole_density_of_states_mass_mₑ": 1.5, "effective_density_of_valence_states_at_300_K_per_cm3": 4.8e+19, "valence_top_at": "Γ", "distance_to_the_next_valence_band_eV": 0.04}, "structure": {"cell": {"a": 4.567, "b": 8.941, "c": 6.383}, "sites": [["Y", "2a", 0, 0.1263, 0], ["V", "2a", 0, 0.6172, 0.0364], ["Rh", "2a", 0, 0.3959, 0.2878], ["Rh", "2a", 0, 0.8378, 0.2334], ["Bi", "2a", 0, 0.1282, 0.496], ["Bi", "2a", 0, 0.6235, 0.5517]], "relaxed_in": "r²SCAN", "starting_structure": "a calculated one from the Open Quantum Materials Database"}, "ground_state": {"method": "r²SCAN", "program": "dft", "energy_above_hull_meV_per_atom": 87, "magnetic_order": "none"}, "notes_on_the_results": {"notes": ["The gap of these bands, 0.45 eV, is well under HSE06's with spin–orbit coupling, 0.81, but HSE06 can overstate the gaps of such compounds, so either may be the nearer."]}, "run_times": {"this_property": ["r²SCAN single point with band energies, 2 runs (12 atoms, 96 k-points): 16 s (bands at 1 k-point) and 36 s (bands at 48 k-points) on 4 vCPUs (AMD EPYC).", "r²SCAN single point with band energies, 5 runs (12 atoms, 96 k-points): from 21 s (bands at 217 k-points) to 39 s (bands at 320 k-points) on 16 vCPUs (AMD EPYC), summing to 2.5 min.", "BoltzTraP2, band interpolation and Boltzmann transport (12 atoms, 8 bands, 728 irreducible k-points): 20 s on 4 vCPUs (AMD EPYC).", "Together these used 44 vCPU-minutes."]}}